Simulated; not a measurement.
{"material": "amorphous SiO₂/largely crystalline HfO₂ with an oxide layer of 75% Sr and 25% Mg", "family": "dipole layers between amorphous silica and largely crystalline hafnia", "design": {"dopant": "Mg", "codopant": "Sr", "share": 75}, "added_cations_1e14_per_cm2": {"Mg": 1.81, "Sr": 5.44}, "method": "Learned potentials made this structure. NEP89 quenched the two films, and PET-MAD relaxed them, and then, with every mass set to 25 u, melted the middle of the stack at 5000 K, held it at 3200 K for 4.5 ps, cooled it to 1400 K in 9 ps and then to 100 K, and relaxed it. r²SCAN at 500 eV (PAW, Γ point, dipole correction) then relaxed it for up to 12 steps, towards 0.12 eV/Å. Atoms tagged 0 stayed where the potentials put them, and those tagged 2 moved as one body. The undoped stacks' and crystalline oxides' values were calculated beforehand in the DFT code, with the same PAW files. A threshold shift is the vacuum step of a blank, which is the same stack with a layer of HfO₂, less this stack's.", "check_against_measurements": "This method missed its check: for six elements, differences between mean shifts were 0.32 V off, where 0.25 was allowed and predicting no change gives 0.44. That supports a large change's direction, and not its size. The other quantities are unchecked. Measured with Sr alone, in other stacks: the most negative of five caps of unknown dose (Kirsch et al., Applied Physics Letters, 2008), whose shifts were 0.25 to 0.6 V in size (Sivasubramani et al., VLSI Symposium 2007).", "limits": "There is no silicon channel, gate metal or fixed charge, and the layer was put at the interface by hand. The potentials have no explicit long-range electrostatics. PET-MAD's energies favour large dipoles more than r²SCAN's do, so it probably exaggerates differences between layers. The slab's free faces can set its gap. The melt's height is fixed by an assumed volume for each oxide, which the added thickness mostly repeats.", "note": "This is one small glass. Its step scatters from glass to glass by 0.6 to 1.2 V, depending on the layer, so only the mean of many is a prediction. A state's shares are as the DFT code divides it among the atoms, and another division would give other shares.", "zero_of_the_shifts": "The blank only adds HfO₂ to HfO₂, which should shift nothing, yet its vacuum step lies 0.26 ± 0.05 V from that of the stack with no layer, for an unknown cause. So the zero of these shifts is unsure by about that much, and those from the blank were mostly more negative than the measured ones.", "threshold_shift_of_all_cells_V": {"mean": -1.016, "standard_error": 0.078, "cells": 127, "mean_from_the_stack_with_no_layer": -0.744}, "r2SCAN": {"vacuum_step_hafnia_less_silica_eV": -0.475, "slab_gap_eV": 4.232, "highest_filled_state_shares": {"Si": 0.03, "O": 0.95, "Hf": 0.0, "Sr": 0.01, "Mg": 0.0}, "lowest_empty_state_shares": {"Si": 0.14, "O": 0.62, "Hf": 0.12, "Sr": 0.1, "Mg": 0.02}, "threshold_shift_V": -0.766, "largest_force_left_eV_per_angstrom": 0.104, "dopants": {"Mg": {"effective_coordination_number": 3.82, "oxygen_bond_angstrom": 2.006, "share_of_its_oxygens_on_Si": 0.86, "share_of_its_oxygens_on_Hf": 0.29}, "Sr": {"effective_coordination_number": 5.04, "oxygen_bond_angstrom": 2.485, "share_of_its_oxygens_on_Si": 0.54, "share_of_its_oxygens_on_Hf": 0.5}}, "Si_O_Si_bridges": 42, "oxygens_on_one_Si": 12, "O_O_bonds": 0}, "structure_from_the_learned_potentials": {"cell_angstrom": [10.5, 10.5, 29.0], "elements": "Si Si O O O O Si Si O Si Si Si O O Si O O O O O Si Si Si O Si Si O O Si Si O Si O O O O O Si Si O O O O O O O O O O O Si O Si O O O Si O O O Si O O O O O O O O Si Si O O O O O Hf Hf Hf O O O Hf O O O O O Hf O Hf O Hf O O O O Hf O O Hf O Hf Hf Hf O O Hf Hf O Hf O O O O O Hf O O O O O Hf Hf Hf O Hf O Hf O O O O O O Hf O O O O O Hf O Hf Sr O O Sr O Sr Mg O O Sr Mg O O Sr Sr O", "tags": "1110111010001000001010101001111100010000111001100100101001011110011001011121111112121222212121211222122211121122221211122121211222111122222211211111111111111111", "positions_angstrom": [[9.378, 0.58, 11.93], [7.999, 1.159, 9.298], [1.81, 5.623, 9.68], [2.651, 1.291, 7.351], [3.864, 8.512, 13.719], [9.094, 9.488, 12.148], [3.392, 7.79, 12.349], [8.625, 1.405, 6.242], [6.784, 8.984, 13.058], [2.862, 2.906, 7.282], [1.826, 6.92, 8.634], [10.411, 3.842, 6.192], [4.568, 6.765, 11.767], [6.499, 3.457, 7.515], [7.624, 4.631, 7.559], [4.256, 3.054, 6.36], [7.015, 5.874, 6.735], [8.949, 10.359, 5.819], [3.492, 9.088, 11.273], [7.37, 8.236, 5.693], [6.916, 8.594, 14.703], [3.783, 0.12, 7.389], [2.467, 4.164, 10.088], [3.461, 9.398, 6.358], [7.905, 8.336, 12.013], [7.291, 8.768, 8.9], [8.755, 1.414, 7.885], [4.348, 1.174, 15.346], [8.813, 3.265, 13.055], [7.391, 4.009, 10.399], [10.344, 3.553, 13.442], [4.782, 5.159, 11.919], [2.096, 7.242, 5.488], [6.136, 8.044, 8.01], [7.091, 1.838, 5.756], [0.409, 0.967, 12.314], [9.135, 4.276, 7.105], [0.604, 6.722, 5.976], [6.324, 7.329, 6.546], [3.176, 3.6, 8.74], [8.731, 4.592, 17.72], [6.035, 4.559, 17.868], [7.184, 2.443, 9.909], [7.843, 4.937, 9.123], [9.776, 2.42, 5.61], [7.471, 8.206, 10.426], [1.67, 8.33, 9.438], [1.421, 3.504, 6.775], [3.222, 7.095, 7.811], [9.175, 0.856, 10.357], [3.409, 7.758, 6.333], [8.639, 8.682, 7.94], [4.818, 10.493, 16.353], [4.869, 7.239, 5.824], [1.974, 7.12, 12.391], [10.0, 7.893, 5.711], [8.78, 8.806, 6.292], [1.824, 0.386, 10.266], [7.026, 10.352, 9.148], [6.055, 4.665, 11.009], [1.718, 1.523, 11.436], [5.11, 4.84, 13.461], [1.474, 2.987, 10.68], [5.224, 0.85, 7.164], [3.758, 9.966, 8.85], [7.907, 3.99, 14.189], [3.502, 4.387, 11.297], [0.204, 5.249, 5.355], [0.657, 6.54, 7.593], [2.656, 9.54, 9.96], [5.748, 2.313, 6.643], [8.22, 6.89, 12.623], [3.42, 4.134, 17.97], [6.05, 2.458, 19.815], [7.884, 2.526, 23.64], [8.874, 9.42, 19.854], [7.42, 6.01, 18.353], [4.822, 4.198, 19.469], [4.886, 7.828, 19.578], [1.025, 7.683, 17.883], [8.434, 8.771, 15.217], [2.634, 6.031, 23.633], [10.188, 7.737, 19.548], [10.326, 2.529, 23.582], [1.852, 2.809, 16.152], [7.886, 6.025, 23.634], [2.628, 9.53, 23.637], [10.28, 7.782, 21.626], [9.031, 7.778, 23.212], [0.937, 9.483, 19.838], [6.444, 9.526, 22.112], [3.566, 2.489, 19.787], [9.032, 0.775, 23.214], [0.943, 6.077, 19.975], [7.557, 4.273, 21.823], [10.444, 6.527, 15.131], [8.842, 7.791, 17.806], [3.778, 0.777, 23.212], [5.03, 0.776, 21.628], [7.559, 0.774, 21.826], [2.08, 2.553, 18.203], [5.031, 7.775, 21.625], [3.778, 7.779, 23.209], [3.78, 4.278, 23.214], [9.921, 0.807, 19.489], [6.234, 7.756, 18.053], [0.855, 4.386, 18.017], [1.194, 6.031, 22.106], [7.514, 9.442, 18.391], [8.859, 6.079, 19.8], [6.444, 6.025, 22.111], [7.558, 7.777, 21.824], [5.03, 4.276, 21.629], [10.282, 0.777, 21.626], [8.914, 2.559, 19.539], [10.327, 6.03, 23.579], [10.112, 8.109, 16.122], [3.627, 9.361, 19.377], [3.318, 0.897, 17.868], [2.308, 7.781, 21.818], [2.309, 0.78, 21.821], [3.125, 6.248, 16.314], [6.443, 2.523, 22.112], [9.963, 4.288, 19.501], [1.192, 9.531, 22.107], [0.81, 0.854, 18.035], [4.672, 0.817, 19.497], [10.322, 9.531, 23.582], [1.195, 2.529, 22.109], [2.633, 2.53, 23.638], [8.617, 0.468, 17.855], [8.472, 1.628, 12.826], [0.884, 2.582, 19.956], [3.771, 9.245, 16.614], [5.069, 9.526, 23.58], [9.031, 4.274, 23.21], [5.075, 2.526, 23.586], [5.077, 6.03, 23.585], [7.88, 9.526, 23.645], [2.309, 4.279, 21.823], [3.693, 6.238, 19.381], [2.249, 5.904, 18.034], [10.281, 4.275, 21.624], [2.034, 9.711, 17.924], [1.747, 0.971, 14.697], [2.897, 1.488, 12.51], [5.798, 0.36, 17.687], [0.038, 5.976, 12.633], [6.177, 9.608, 19.979], [4.863, 0.156, 13.02], [4.175, 7.646, 15.439], [8.53, 3.993, 11.57], [5.992, 9.747, 15.39], [3.992, 3.943, 15.56], [6.93, 5.676, 13.784], [6.179, 5.978, 20.016], [0.992, 9.54, 16.08], [10.276, 4.244, 15.782], [7.374, 2.516, 17.69], [6.247, 7.146, 14.988]]}, "structure_after_r2SCAN": {"cell_angstrom": [10.5, 10.5, 29.0], "elements": "Si Si O O O O Si Si O Si Si Si O O Si O O O O O Si Si Si O Si Si O O Si Si O Si O O O O O Si Si O O O O O O O O O O O Si O Si O O O Si O O O Si O O O O O O O O Si Si O O O O O Hf Hf Hf O O O Hf O O O O O Hf O Hf O Hf O O O O Hf O O Hf O Hf Hf Hf O O Hf Hf O Hf O O O O O Hf O O O O O Hf Hf Hf O Hf O Hf O O O O O O Hf O O O O O Hf O Hf Sr O O Sr O Sr Mg O O Sr Mg O O Sr Sr O", "tags": "1110111010001000001010101001111100010000111001100100101001011110011001011121111112121222212121211222122211121122221211122121211222111122222211211111111111111111", "positions_angstrom": [[9.391, 0.555, 11.896], [8.0, 1.152, 9.288], [1.792, 5.627, 9.666], [2.651, 1.291, 7.351], [3.955, 8.495, 13.582], [9.128, 9.459, 12.076], [3.404, 7.791, 12.248], [8.625, 1.405, 6.242], [6.768, 8.976, 12.902], [2.862, 2.906, 7.282], [1.826, 6.92, 8.634], [10.411, 3.842, 6.192], [4.54, 6.783, 11.56], [6.499, 3.457, 7.515], [7.624, 4.631, 7.559], [4.256, 3.054, 6.36], [7.015, 5.874, 6.735], [8.949, 10.359, 5.819], [3.421, 9.122, 11.221], [7.37, 8.236, 5.693], [6.921, 8.637, 14.547], [3.783, 0.12, 7.389], [2.435, 4.163, 10.072], [3.461, 9.398, 6.358], [7.936, 8.313, 11.948], [7.291, 8.768, 8.9], [8.755, 1.414, 7.885], [4.322, 1.201, 15.06], [8.775, 3.232, 12.987], [7.318, 3.982, 10.341], [10.32, 3.551, 13.256], [4.757, 5.192, 11.793], [2.096, 7.242, 5.488], [6.136, 8.044, 8.01], [7.091, 1.838, 5.756], [0.423, 0.955, 12.244], [9.135, 4.276, 7.105], [0.604, 6.722, 5.976], [6.324, 7.329, 6.546], [3.176, 3.6, 8.74], [8.668, 4.722, 17.409], [5.956, 4.693, 17.518], [7.147, 2.416, 9.858], [7.843, 4.937, 9.123], [9.776, 2.42, 5.61], [7.507, 8.157, 10.375], [1.625, 8.342, 9.392], [1.421, 3.504, 6.775], [3.222, 7.095, 7.811], [9.182, 0.862, 10.33], [3.409, 7.758, 6.333], [8.639, 8.682, 7.94], [4.775, 10.568, 16.119], [4.869, 7.239, 5.824], [1.998, 7.106, 12.319], [10.0, 7.893, 5.711], [8.78, 8.806, 6.292], [1.742, 0.401, 10.136], [7.026, 10.352, 9.148], [5.925, 4.605, 10.816], [1.683, 1.53, 11.314], [5.177, 4.919, 13.315], [1.396, 3.001, 10.591], [5.224, 0.85, 7.164], [3.758, 9.966, 8.85], [7.899, 3.926, 14.163], [3.423, 4.391, 11.314], [0.204, 5.249, 5.355], [0.657, 6.54, 7.593], [2.6, 9.559, 9.907], [5.748, 2.313, 6.643], [8.25, 6.867, 12.546], [3.353, 4.258, 17.718], [5.992, 2.593, 19.481], [7.808, 2.646, 23.314], [8.808, 9.543, 19.528], [7.352, 6.142, 18.021], [4.785, 4.321, 19.158], [4.823, 7.971, 19.26], [0.959, 7.783, 17.585], [8.443, 8.892, 14.989], [2.558, 6.151, 23.307], [10.101, 7.845, 19.237], [10.249, 2.649, 23.257], [1.854, 2.951, 15.883], [7.81, 6.145, 23.309], [2.551, 9.65, 23.311], [10.203, 7.902, 21.3], [8.954, 7.898, 22.886], [0.865, 9.601, 19.514], [6.367, 9.646, 21.786], [3.502, 2.599, 19.497], [8.955, 0.895, 22.889], [0.866, 6.192, 19.658], [7.48, 4.392, 21.497], [10.405, 6.58, 14.86], [8.785, 7.895, 17.496], [3.701, 0.897, 22.887], [4.953, 0.896, 21.302], [7.483, 0.894, 21.5], [2.031, 2.663, 17.934], [4.954, 7.895, 21.3], [3.701, 7.899, 22.884], [3.704, 4.398, 22.888], [9.856, 0.928, 19.161], [6.161, 7.888, 17.727], [0.797, 4.482, 17.742], [1.118, 6.151, 21.78], [7.467, 9.564, 18.061], [8.776, 6.2, 19.486], [6.368, 6.145, 21.785], [7.482, 7.897, 21.498], [4.953, 4.396, 21.304], [10.205, 0.897, 21.301], [8.844, 2.676, 19.192], [10.25, 6.15, 23.254], [10.123, 8.177, 15.844], [3.561, 9.502, 19.111], [3.267, 1.005, 17.552], [2.231, 7.901, 21.492], [2.233, 0.9, 21.495], [3.077, 6.341, 16.063], [6.367, 2.643, 21.787], [9.876, 4.406, 19.192], [1.115, 9.65, 21.781], [0.755, 0.974, 17.707], [4.612, 0.942, 19.2], [10.246, 9.65, 23.256], [1.118, 2.649, 21.783], [2.556, 2.65, 23.312], [8.564, 0.59, 17.521], [8.469, 1.588, 12.785], [0.803, 2.684, 19.648], [3.75, 9.315, 16.412], [4.992, 9.646, 23.254], [8.955, 4.394, 22.884], [4.998, 2.646, 23.26], [5.0, 6.15, 23.26], [7.803, 9.646, 23.319], [2.232, 4.399, 21.497], [3.628, 6.387, 19.086], [2.185, 6.01, 17.775], [10.204, 4.395, 21.298], [1.975, 9.819, 17.656], [1.768, 1.062, 14.527], [2.914, 1.511, 12.313], [5.753, 0.499, 17.411], [0.062, 5.947, 12.426], [6.125, 9.721, 19.656], [4.864, 0.175, 12.836], [4.236, 7.704, 15.321], [8.397, 3.983, 11.548], [5.977, 9.777, 15.213], [3.972, 4.084, 15.355], [6.995, 5.675, 13.714], [6.115, 6.094, 19.68], [0.988, 9.615, 15.787], [10.257, 4.301, 15.561], [7.322, 2.643, 17.325], [6.322, 7.169, 14.881]]}, "run_times": ["melt and quench of 2 cells with the learned potential PET-MAD, 64 runs (160 atoms): 2,063 to 6,401 s each on 4 vCPUs (AMD EPYC, Intel Xeon).", "r²SCAN relaxation, 127 runs (160 atoms): 87 to 799 s each on 16 vCPUs (AMD EPYC, Intel Xeon).", "HSE06 single point, 4 runs (160 atoms): 402 to 529 s each on 16 vCPUs (AMD EPYC)."]}